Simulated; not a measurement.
{"formula": "LuNbO4", "space_group": "I4_1/a", "property": "point defect", "of": {"defect": "interstitial Nb"}, "method": {"name": "DD-RSH-CAM supercell at one k-point, with the atoms held where r²SCAN left them after a search in PBEsol, and corrected for its size", "program": "VASP 6.6.1, with our DFT code for the band gap and the permittivities, and pydefect 0.10.1 for the correction"}, "notes": ["Charges from +5 to −1 were calculated, in a supercell of 60 atoms whose images lie 9.8 Å apart. There, at one mean-value k-point, away from Γ, VASP relaxed 19 defect structures with PBEsol, and then, with r²SCAN, the best at each charge that the defect held. A relaxation stops, often at its first step in the second functional, once it is predicted to gain under 4 meV more in the first or 8 meV in the second, and that gain is counted. One that runs out of steps may have up to 50 meV left. The size correction (after Kumagai and Oba) uses a static permittivity of 15 to 23 by axis.", "Each charge's spin was chosen at a k-point that splits degenerate levels, and in PBEsol unless another came close there, so a higher one may be the true one. Only its likeliest places were calculated, so a lower one may have been missed. Only the nearest neighbours are listed, so longer bonds may be left out.", "The remaining notes are on the crystal's structure and ground state.", "In a wide-gap oxide of Ti, V, Nb, Ta, Mo or W, the gap in r²SCAN is typically 0 to 15% below the measured edge of absorption, by our tests."], "caution": "Some of these results are doubtful; see the notes after them.", "values": {"host_band_gap_eV": 6.46, "stable_charges": null, "transition_levels": [{"charges": "+5/+4", "above_valence_band_eV": 3.64, "below_conduction_band_eV": 2.82}, {"charges": "+4/+2", "above_valence_band_eV": null, "below_conduction_band_eV": null}, {"charges": "+2/+1", "above_valence_band_eV": 4.08, "below_conduction_band_eV": 2.39}, {"charges": "+1/0", "above_valence_band_eV": 4.85, "below_conduction_band_eV": 1.62}, {"charges": "0/-1", "above_valence_band_eV": 5.25, "below_conduction_band_eV": 1.21}]}, "structure": {"origin_choice": 2, "cell": {"a": 5.134, "c": 10.816}, "sites": [["Lu", "4a", 0, 0.25, 0.125], ["Nb", "4b", 0, 0.25, 0.625], ["O", "16f", 0.1828, 0.0024, 0.2845]], "relaxed_in": "r²SCAN", "starting_structure": "a guess, made by putting other elements into another crystal's structure, and relaxing or resizing it with learned potentials"}, "ground_state": {"method": "r²SCAN", "program": "our DFT code", "energy_above_hull_meV_per_atom": 0, "magnetic_order": "none"}, "notes_on_the_results": {"notes": ["VASP then ran DD-RSH-CAM on seven of the defect's structures and on the perfect cell, with the atoms held. Those are the states that were stable in r²SCAN or might become so, with any other spin that lay lowest in PBEsol but that neither of the two could hold, and the hybrid hasn't tested any other charge. The valence-band top is the perfect cell's highest level, moved by r²SCAN's step from its k-point to the true top, and the gap of 6.5 eV is DD-RSH-CAM's by our DFT code. DD-RSH-CAM's share of exact exchange falls from 100% at short range to 22% at long range, which is the inverse of the crystal's electronic permittivity, and is half way between at 0.3 Å. Where a band edge is made of d levels whose shell isn't full, DD-RSH-CAM's gap can be far too wide: by 1 to 3 eV in the monoxides from MnO to NiO (Liu et al., 2020, J. Phys.: Condens. Matter 32, 015502). In our tests it is 0.7 eV too wide in TiO₂, whose shell is empty, and in LiCoO₂, whose cobalt has no moment, it is 6.5 eV where HSE06 gives 4.2.", "At a charge of +3 it was run only without spin, between two states that have spin. So a lower state there may have been missed, and the level that skips it isn't settled.", "As the Fermi level rises through the gap, the defect's charge seems to go from +5 to +4, then +2, then +1, then 0, then −1. (+5/+4) lies 3.64 eV above the valence-band top and 2.82 eV below the conduction-band bottom. (+4/+2) isn't settled, and came out 3.81 eV above the valence-band top and 2.66 eV below the conduction-band bottom. It takes more than one electron at once, but there the charge +3 lies 0.04 eV higher, so near that a negative U isn't shown. (+2/+1) lies 4.08 eV above the valence-band top and 2.39 eV below the conduction-band bottom. (+1/0) lies 4.85 eV above the valence-band top and 1.62 eV below the conduction-band bottom. (0/−1) lies 5.25 eV above the valence-band top and 1.21 eV below the conduction-band bottom.", "Counting from the valence-band top, the study from r²SCAN's energies, in HSE06's gap of 5.4 eV, has (+5/+4) at 2.93 eV; (+4/+3) at 3.14 eV; (+3/+2) at 3.21 eV; (+2/+1) at 3.28 eV; (+1/0) at 4.06 eV; (0/−1) at 4.48 eV. That puts (+5/+4) 2.42 eV, (+4/+3) 2.21 eV, (+3/+2) 2.14 eV, (+2/+1) 2.07 eV, (+1/0) 1.29 eV and (0/−1) 0.88 eV below HSE06's conduction-band bottom.", "At a charge of +2, with one unpaired electron and 81% of the atoms' spin on two Nb, it has 6 O at 2.01 to 2.15 Å. At a charge of +4, with one unpaired electron and 84% of the atoms' spin on two Nb, it has 6 O at 1.89 to 2.26 Å, and one Nb atom has moved 1.3 Å away from it. At a charge of +1, it has 6 O at 2.04 to 2.23 Å. At a charge of +5, it has 6 O at 1.86 to 2.13 Å, and one Nb atom has moved 1.4 Å away from it. At a charge of 0, with one unpaired electron and 88% of the atoms' spin on two Nb, it has 6 O at 2.13 to 2.20 Å and 1 Nb at 2.56 Å.", "At a charge of +5, DD-RSH-CAM leaves a force of 0.9 eV/Å, net of any in the perfect cell, on an atom, so that state might gain up to some tenths of an eV by relaxing.", "Where Nb has a partly filled d or f shell, its levels are less sure, since its structures and spins come from semilocal functionals, and a hybrid too can misplace such a shell. At a charge of +5 the correction for the cell's size is 2.7 eV. It takes the charge as a point, and hasn't been tested here at so high a charge, so what rests on that state is less sure than usual.", "Another form of this crystal is 2 meV per atom lower, so this one may be unstable to a distortion that this supercell can't hold."], "on_the_method": {"known_error": "This sort of defect wasn't checked systematically, but donors' levels deeper than 0.1 eV were 0.4 eV from measured ones on average, and anion vacancies' 0.2 eV."}}, "run_times": {"this_property": ["Our DFT code, r²SCAN DFPT permittivity and Born charges with their ground state (12 atoms, 75 k-points, further k-points of its own for the field's response): 14 s on 16 vCPUs (Intel Xeon).", "Our DFT code, RPA@r²SCAN dielectric matrix at one q-point with its ground state (12 atoms, 9 k-points, 1,280 empty bands, 150 eV screening cutoff): 18 s on 16 vCPUs (AMD EPYC).", "Our DFT code, DD-RSH-CAM single point (12 atoms, 32 k-points): 18 s on 16 vCPUs (AMD EPYC).", "Our DFT code, DD-RSH-CAM's screened stand-in single point with band energies (12 atoms, 32 k-points, bands at 2 k-points): 35 s on 16 vCPUs (AMD EPYC).", "Our DFT code, r²SCAN single point (12 atoms, 75 k-points): 7 s on 4 vCPUs (AMD EPYC).", "Our DFT code, HSE06 single point with band energies (12 atoms, 32 k-points, bands at 2 k-points): 26 s on 16 vCPUs (AMD EPYC).", "Our DFT code, r²SCAN single point with band energies (12 atoms, 128 k-points, bands at 4 k-points): 8 s on 4 vCPUs (AMD EPYC).", "Our DFT code, r²SCAN DFPT Γ-point phonons, permittivity and Born charges with their ground state (12 atoms, 75 k-points, further k-points of its own for the field's response): 24 s on 16 vCPUs (AMD EPYC).", "pydefect, finite-size charge corrections, 29 runs: 2 to 3 s each on 4 vCPUs (AMD EPYC), summing to 75 s.", "Its runs, timed or not, include those on the perfect crystal, and the semilocal search for the defect's structures."]}}